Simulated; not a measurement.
{"material": "amorphous SiO₂/largely crystalline HfO₂ with an oxide layer of 50% In and 50% Sn", "family": "dipole layers between amorphous silica and largely crystalline hafnia", "design": {"dopant": "Sn", "codopant": "In", "share": 50}, "added_cations_1e14_per_cm2": {"In": 3.63, "Sn": 3.63}, "method": "Learned potentials made this structure. NEP89 quenched the two films, and PET-MAD relaxed them, and then, with every mass set to 25 u, melted the middle of the stack at 5000 K, held it at 3200 K for 4.5 ps, cooled it to 1400 K in 9 ps and then to 100 K, and relaxed it. r²SCAN at 500 eV (PAW, Γ point, dipole correction) then relaxed it for up to 12 steps, towards 0.12 eV/Å. Atoms tagged 0 stayed where the potentials put them, and those tagged 2 moved as one body. The undoped stacks' and crystalline oxides' values were calculated beforehand in the DFT code, with the same PAW files. A threshold shift is the vacuum step of a blank, which is the same stack with a layer of HfO₂, less this stack's.", "check_against_measurements": "This method missed its check: for six elements, differences between mean shifts were 0.32 V off, where 0.25 was allowed and predicting no change gives 0.44. That supports a large change's direction, and not its size. The other quantities are unchecked. No measured shift was compared for In. No measured shift was compared for Sn.", "limits": "There is no silicon channel, gate metal or fixed charge, and the layer was put at the interface by hand. The potentials have no explicit long-range electrostatics. PET-MAD's energies favour large dipoles more than r²SCAN's do, so it probably exaggerates differences between layers. The slab's free faces can set its gap. The melt's height is fixed by an assumed volume for each oxide, which the added thickness mostly repeats.", "note": "This is one small glass. Its step scatters from glass to glass by 0.6 to 1.2 V, depending on the layer, so only the mean of many is a prediction. A state's shares are as the DFT code divides it among the atoms, and another division would give other shares.", "zero_of_the_shifts": "The blank only adds HfO₂ to HfO₂, which should shift nothing, yet its vacuum step lies 0.26 ± 0.05 V from that of the stack with no layer, for an unknown cause. So the zero of these shifts is unsure by about that much, and those from the blank were mostly more negative than the measured ones. This layer's mean shift is negative from the blank and positive from the stack with no layer, so the calculation doesn't show which way it moves a threshold.", "threshold_shift_of_all_cells_V": {"mean": -0.106, "standard_error": 0.069, "cells": 125, "mean_from_the_stack_with_no_layer": 0.149}, "r2SCAN": {"vacuum_step_hafnia_less_silica_eV": -1.086, "slab_gap_eV": 2.874, "highest_filled_state_shares": {"O": 0.95, "Si": 0.0, "Hf": 0.04, "In": 0.01, "Sn": 0.0}, "lowest_empty_state_shares": {"O": 0.57, "Si": 0.04, "Hf": 0.04, "In": 0.19, "Sn": 0.17}, "threshold_shift_V": -0.604, "largest_force_left_eV_per_angstrom": 0.053, "dopants": {"In": {"effective_coordination_number": 4.38, "oxygen_bond_angstrom": 2.116, "share_of_its_oxygens_on_Si": 0.44, "share_of_its_oxygens_on_Hf": 0.25}, "Sn": {"effective_coordination_number": 4.98, "oxygen_bond_angstrom": 2.023, "share_of_its_oxygens_on_Si": 0.24, "share_of_its_oxygens_on_Hf": 0.47}}, "Si_O_Si_bridges": 43, "oxygens_on_one_Si": 10, "O_O_bonds": 0}, "structure_from_the_learned_potentials": {"cell_angstrom": [10.5, 10.5, 29.0], "elements": "O O O O O O O O O Si O O Si Si O Si Si Si O O O O O O O Si O O O O O Si O O O O O O O O O O Si Si Si O Si O O O Si O O O Si Si O O Si Si Si O Si O Si Si O O Si O Si Si O Hf O O O O O O O Hf Hf O O O Hf Hf O Hf O O O Hf Hf O Hf O O O Hf O O O O O O Hf O O O O Hf O O Hf O Hf Hf O O O O Hf O Hf O O O O O Hf O Hf Hf O Hf Hf O Hf O Hf O O O In O In O O O O Sn O O Sn In O O Sn Sn O O O In O", "tags": "1001000100101011101011011101100011011110001100100000001011101111101100002221211212211121211222111111121212112122211111221221121112222212212221221111111111111111111111", "positions_angstrom": [[1.994, 1.663, 10.268], [7.977, 2.748, 6.823], [0.426, 9.484, 7.405], [2.745, 9.156, 12.862], [2.584, 2.646, 5.695], [4.185, 0.449, 6.156], [9.515, 9.741, 5.218], [1.778, 5.774, 9.928], [2.039, 4.202, 7.722], [7.746, 1.691, 8.018], [0.505, 9.979, 11.759], [6.371, 1.012, 7.562], [2.967, 0.825, 9.278], [0.568, 9.525, 5.779], [3.587, 7.529, 14.759], [5.389, 5.641, 9.599], [1.658, 5.528, 11.542], [9.56, 9.828, 8.193], [5.825, 10.075, 10.468], [1.297, 8.131, 5.281], [8.525, 6.083, 10.148], [4.464, 1.462, 9.176], [8.597, 4.931, 5.581], [7.989, 6.027, 12.78], [7.228, 1.866, 9.585], [1.465, 2.373, 11.644], [0.085, 3.268, 6.193], [0.088, 5.841, 11.901], [5.343, 7.391, 9.813], [8.351, 9.051, 7.437], [9.152, 0.88, 8.023], [5.559, 10.349, 6.814], [1.991, 3.925, 11.801], [9.122, 8.052, 11.823], [2.138, 6.81, 7.457], [3.333, 9.72, 9.715], [9.574, 9.459, 9.732], [8.4, 0.988, 14.735], [10.416, 2.282, 11.946], [9.245, 4.48, 8.165], [2.243, 1.184, 7.848], [7.773, 6.522, 7.532], [9.077, 6.428, 11.663], [3.548, 7.745, 13.118], [9.147, 3.828, 6.657], [1.614, 5.299, 5.399], [5.802, 3.585, 12.008], [8.038, 7.598, 5.196], [1.598, 0.23, 5.446], [6.657, 4.666, 8.792], [1.607, 3.85, 6.203], [4.051, 5.562, 8.715], [10.165, 6.702, 6.561], [6.602, 9.758, 5.675], [5.786, 1.257, 10.104], [1.216, 6.734, 6.122], [4.92, 3.639, 13.362], [4.284, 7.417, 17.484], [4.861, 8.981, 9.571], [2.69, 1.112, 6.278], [3.797, 8.342, 16.15], [2.681, 6.516, 12.384], [9.507, 9.548, 11.342], [2.301, 1.313, 12.7], [1.588, 10.267, 12.919], [8.066, 5.465, 8.713], [5.346, 4.849, 11.017], [8.304, 10.468, 11.968], [8.619, 6.443, 6.16], [5.19, 9.317, 8.046], [2.451, 5.576, 8.47], [8.099, 9.102, 5.826], [5.643, 3.941, 21.987], [4.173, 7.442, 23.374], [2.877, 2.195, 23.749], [4.328, 5.742, 19.55], [5.32, 9.192, 23.8], [7.106, 5.686, 20.209], [4.438, 3.874, 17.871], [8.172, 3.943, 21.797], [5.134, 9.303, 16.192], [6.759, 5.692, 22.278], [1.509, 2.195, 22.274], [1.805, 2.166, 20.13], [6.834, 7.25, 18.227], [9.608, 9.317, 19.695], [1.51, 9.194, 22.272], [0.409, 5.63, 18.565], [0.071, 2.192, 23.801], [3.222, 0.432, 19.669], [7.492, 8.896, 14.64], [2.878, 9.196, 23.747], [2.876, 5.698, 23.748], [4.173, 0.442, 23.377], [8.336, 3.977, 19.708], [4.247, 2.252, 19.877], [3.173, 3.971, 19.623], [9.594, 2.263, 20.147], [6.342, 5.594, 15.88], [6.981, 4.029, 18.188], [5.726, 9.015, 18.256], [2.923, 7.444, 21.79], [1.831, 9.184, 20.121], [5.318, 5.691, 23.8], [1.622, 0.47, 18.235], [8.127, 5.694, 23.753], [6.999, 2.103, 19.971], [5.676, 2.339, 18.326], [0.393, 3.944, 21.988], [7.043, 9.262, 19.998], [0.394, 7.444, 21.987], [0.071, 9.193, 23.8], [9.424, 7.443, 23.38], [8.731, 3.699, 14.692], [6.566, 1.8, 16.577], [5.701, 5.553, 17.752], [9.121, 1.233, 17.998], [0.627, 8.988, 18.402], [4.172, 3.941, 23.378], [8.173, 0.443, 21.795], [9.571, 5.711, 20.0], [8.129, 2.195, 23.755], [8.174, 7.442, 21.796], [0.44, 2.31, 18.537], [1.771, 5.661, 20.183], [6.76, 2.194, 22.28], [4.288, 8.992, 19.732], [1.661, 7.244, 18.254], [2.48, 9.16, 16.594], [2.923, 0.444, 21.791], [5.645, 0.444, 21.988], [9.426, 0.442, 23.378], [0.394, 0.443, 21.984], [1.508, 5.695, 22.274], [3.135, 7.338, 19.669], [5.32, 2.192, 23.804], [6.761, 9.193, 22.277], [8.466, 0.511, 19.704], [5.647, 7.442, 21.986], [9.423, 3.943, 23.381], [8.129, 9.196, 23.752], [8.266, 7.398, 19.678], [2.92, 3.944, 21.793], [0.07, 5.694, 23.802], [0.482, 2.084, 16.44], [8.837, 2.363, 16.254], [5.677, 0.416, 13.77], [8.653, 2.087, 12.986], [4.9, 0.428, 18.35], [5.044, 7.956, 12.561], [9.657, 3.99, 18.067], [7.509, 9.654, 17.224], [1.562, 0.445, 16.027], [5.364, 2.083, 11.42], [10.365, 9.568, 16.622], [8.798, 8.416, 16.178], [6.59, 9.314, 12.694], [7.384, 3.471, 12.196], [0.82, 10.359, 14.294], [6.682, 0.111, 15.494], [7.89, 5.458, 14.661], [9.617, 7.387, 18.044], [1.668, 4.009, 18.271], [3.284, 1.33, 15.629], [4.133, 1.863, 13.911], [9.223, 6.649, 15.482]]}, "structure_after_r2SCAN": {"cell_angstrom": [10.5, 10.5, 29.0], "elements": "O O O O O O O O O Si O O Si Si O Si Si Si O O O O O O O Si O O O O O Si O O O O O O O O O O Si Si Si O Si O O O Si O O O Si Si O O Si Si Si O Si O Si Si O O Si O Si Si O Hf O O O O O O O Hf Hf O O O Hf Hf O Hf O O O Hf Hf O Hf O O O Hf O O O O O O Hf O O O O Hf O O Hf O Hf Hf O O O O Hf O Hf O O O O O Hf O Hf Hf O Hf Hf O Hf O Hf O O O In O In O O O O Sn O O Sn In O O Sn Sn O O O In O", "tags": "1001000100101011101011011101100011011110001100100000001011101111101100002221211212211121211222111111121212112122211111221221121112222212212221221111111111111111111111", "positions_angstrom": [[2.02, 1.692, 10.238], [7.977, 2.748, 6.823], [0.426, 9.484, 7.405], [2.856, 9.178, 12.749], [2.584, 2.646, 5.695], [4.185, 0.449, 6.156], [9.515, 9.741, 5.218], [1.757, 5.772, 9.909], [2.039, 4.202, 7.722], [7.746, 1.691, 8.018], [0.583, 9.965, 11.672], [6.371, 1.012, 7.562], [2.982, 0.831, 9.267], [0.568, 9.525, 5.779], [3.668, 7.514, 14.638], [5.394, 5.652, 9.586], [1.677, 5.527, 11.52], [9.56, 9.828, 8.193], [5.841, 10.088, 10.448], [1.297, 8.131, 5.281], [8.554, 6.104, 10.122], [4.473, 1.474, 9.157], [8.597, 4.931, 5.581], [7.985, 6.029, 12.71], [7.226, 1.879, 9.578], [1.506, 2.388, 11.621], [0.085, 3.268, 6.193], [0.109, 5.816, 11.895], [5.362, 7.393, 9.776], [8.351, 9.051, 7.437], [9.152, 0.88, 8.023], [5.559, 10.349, 6.814], [2.034, 3.936, 11.787], [9.188, 8.042, 11.817], [2.138, 6.81, 7.457], [3.349, 9.733, 9.714], [9.597, 9.406, 9.71], [8.51, 0.954, 14.629], [10.46, 2.288, 11.909], [9.245, 4.48, 8.165], [2.243, 1.184, 7.848], [7.773, 6.522, 7.532], [9.114, 6.424, 11.633], [3.616, 7.747, 13.008], [9.147, 3.828, 6.657], [1.614, 5.299, 5.399], [5.848, 3.602, 11.967], [8.038, 7.598, 5.196], [1.598, 0.23, 5.446], [6.657, 4.666, 8.792], [1.607, 3.85, 6.203], [4.051, 5.562, 8.715], [10.165, 6.702, 6.561], [6.602, 9.758, 5.675], [5.786, 1.265, 10.091], [1.216, 6.734, 6.122], [5.034, 3.647, 13.362], [4.377, 7.372, 17.346], [4.872, 8.984, 9.57], [2.69, 1.112, 6.278], [3.904, 8.312, 16.029], [2.711, 6.536, 12.309], [9.572, 9.531, 11.313], [2.354, 1.317, 12.648], [1.674, 10.26, 12.822], [8.066, 5.465, 8.713], [5.356, 4.869, 11.008], [8.366, 10.46, 11.9], [8.619, 6.443, 6.16], [5.19, 9.317, 8.046], [2.451, 5.576, 8.47], [8.099, 9.102, 5.826], [5.775, 3.894, 21.82], [4.305, 7.395, 23.208], [3.009, 2.148, 23.583], [4.432, 5.7, 19.406], [5.452, 9.144, 23.633], [7.214, 5.634, 20.032], [4.53, 3.839, 17.72], [8.304, 3.896, 21.63], [5.245, 9.262, 16.06], [6.891, 5.644, 22.111], [1.64, 2.147, 22.108], [1.931, 2.12, 19.962], [6.933, 7.214, 18.082], [9.726, 9.276, 19.551], [1.642, 9.146, 22.106], [0.515, 5.583, 18.393], [0.203, 2.144, 23.634], [3.349, 0.392, 19.517], [7.601, 8.854, 14.522], [3.01, 9.149, 23.58], [3.008, 5.65, 23.582], [4.305, 0.394, 23.21], [8.448, 3.919, 19.541], [4.365, 2.22, 19.726], [3.276, 3.93, 19.463], [9.719, 2.216, 19.991], [6.374, 5.595, 15.751], [7.081, 3.992, 18.026], [5.828, 8.975, 18.122], [3.055, 7.396, 21.623], [1.955, 9.136, 19.95], [5.45, 5.644, 23.633], [1.727, 0.43, 18.092], [8.259, 5.647, 23.587], [7.117, 2.061, 19.8], [5.773, 2.31, 18.179], [0.525, 3.897, 21.821], [7.158, 9.22, 19.841], [0.526, 7.397, 21.82], [0.203, 9.146, 23.633], [9.556, 7.396, 23.213], [8.777, 3.679, 14.578], [6.66, 1.764, 16.439], [5.789, 5.515, 17.646], [9.234, 1.187, 17.847], [0.735, 8.947, 18.256], [4.304, 3.894, 23.211], [8.305, 0.396, 21.629], [9.681, 5.656, 19.823], [8.261, 2.148, 23.588], [8.306, 7.395, 21.629], [0.557, 2.265, 18.387], [1.881, 5.617, 20.014], [6.892, 2.146, 22.113], [4.406, 8.941, 19.589], [1.753, 7.198, 18.094], [2.594, 9.126, 16.489], [3.054, 0.396, 21.624], [5.777, 0.396, 21.821], [9.557, 0.395, 23.212], [0.526, 0.396, 21.817], [1.64, 5.648, 22.107], [3.236, 7.298, 19.51], [5.451, 2.145, 23.638], [6.893, 9.146, 22.11], [8.572, 0.454, 19.544], [5.779, 7.395, 21.82], [9.555, 3.895, 23.215], [8.26, 9.148, 23.586], [8.373, 7.346, 19.522], [3.052, 3.896, 21.627], [0.202, 5.646, 23.636], [0.597, 2.047, 16.291], [8.953, 2.343, 16.134], [5.784, 0.388, 13.668], [8.68, 2.077, 12.894], [5.01, 0.389, 18.215], [5.106, 7.948, 12.434], [9.751, 3.934, 17.891], [7.62, 9.622, 17.104], [1.665, 0.398, 15.906], [5.353, 2.1, 11.402], [10.465, 9.526, 16.486], [8.901, 8.378, 16.057], [6.673, 9.274, 12.599], [7.435, 3.461, 12.071], [0.909, 10.284, 14.198], [6.799, 0.075, 15.38], [7.924, 5.429, 14.571], [9.706, 7.355, 17.888], [1.769, 3.964, 18.113], [3.389, 1.262, 15.511], [4.248, 1.838, 13.819], [9.289, 6.602, 15.361]]}, "run_times": ["melt and quench of 2 cells with the learned potential PET-MAD, 64 runs (166 atoms): 2,500 to 6,075 s each on 4 vCPUs (AMD EPYC, Intel Xeon).", "r²SCAN relaxation, 127 runs (166 atoms): 131 to 1,155 s each on 16 vCPUs (AMD EPYC, Intel Xeon).", "HSE06 single point, 4 runs (166 atoms): 437 to 1,219 s each on 16 vCPUs (AMD EPYC, Intel Xeon)."]}